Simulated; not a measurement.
{"formula": "C12H14MnN4O14", "space_group": "P-1", "property": "orbital make-up of the electronic states", "method": {"name": "r²SCAN+U+rVV10 (U = 1.7 eV on Mn), with Löwdin's projections of the states", "program": "our DFT code", "known_error": "In our tests on eleven compounds of Cr to Ni, VASP's U, which acts on other orbitals than our DFT code's, gave the d states 1 to 9 points more of the valence edge, in one made the lowest empty state another band's, and moved the d states' centre up by up to 0.4 eV and the anion's p down by up to 0.6 in the five where those were compared, while another choice of orbitals often changes a share by 10 to 60% of itself."}, "notes": ["Our DFT code projects the states on free atoms' orbitals, made orthogonal by Löwdin's method, and our own script averages over energy, so counts and shares are approximate.", "A shell's centre is the mean energy of the middle 80% of its filled states, over all its element's atoms, and its marks are the means around their 10% and 90% points. Its count includes its share of the bonds, so a formally empty shell has one too.", "Energies are from the valence-band top, and states are counted down to −12 eV. A shell may have gaps between its marks, so its centre is a mean and needn't be a level. Weight in a distant band can pull a mark far out, and the centre too.", "The U lowers the filled states of the shell that it acts on and raises the empty ones, so these figures depend on its size.", "The shares of the highest filled and the lowest empty state are means over any states that are degenerate with them. Those within 0.3 eV can differ, since a flatter band nearby can outweigh that state.", "The rest of the states lies in shells that aren't named, such as most elements' outer s, or in no orbital, as between the atoms. Most metals' empty p shells aren't projected on, so their neighbours' counts and shares take in part of that weight.", "The remaining notes are on the crystal's structure and ground state.", "In our tests on oxides, the gap in r²SCAN with a U missed measured ones by 0.5 eV on average, and was about as often too wide as too narrow.", "r²SCAN+U+rVV10 can choose the wrong magnetic order, or give one to a crystal that really has none."], "caution": "Some of these results are doubtful; see the notes after them.", "values": {"filled_shells": {"Mn 3d": {"electrons_per_atom": 5.1, "centre_eV": -2.4, "lower_mark_eV": -5.2, "upper_mark_eV": -0.2}, "C 2p": {"electrons_per_atom": 2.4, "centre_eV": -6.33, "lower_mark_eV": -10.1, "upper_mark_eV": -2.5}, "O 2p": {"electrons_per_atom": 4.7, "centre_eV": -4.66, "lower_mark_eV": -9.0, "upper_mark_eV": -2.1}, "N 2p": {"electrons_per_atom": 2.0, "centre_eV": -8.49, "lower_mark_eV": -9.9, "upper_mark_eV": -5.1}, "H 1s": {"electrons_per_atom": 0.5, "centre_eV": -7.59, "lower_mark_eV": -9.5, "upper_mark_eV": -5.3}}, "shares_within_0.3_eV_of_the_valence_band_top_percent": {"Mn 3d": 47, "O 2p": 37, "C 2p": 10, "N 2p": 2, "the rest": 4}, "shares_within_0.3_eV_of_the_conduction_band_bottom_percent": {"O 2p": 43, "N 2p": 31, "C 2p": 22, "Mn 3d": 1, "the rest": 2}, "shares_of_the_highest_filled_state_percent": {"Mn 3d": 47, "O 2p": 38, "C 2p": 10, "N 2p": 2, "the rest": 4}, "shares_of_the_lowest_empty_state_percent": {"O 2p": 43, "N 2p": 33, "C 2p": 22, "the rest": 3}, "other_spins_edge_below_the_valence_band_top_eV": 1.56, "other_spins_edge_above_the_conduction_band_bottom_eV": 0.04, "top_and_bottom_have_opposite_spins": false}, "structure": {"cell": {"a": 7.305, "b": 7.746, "c": 8.346, "alpha": 63.85, "beta": 80.07, "gamma": 88.87}, "sites": [["Mn", "1a", 0, 0, 0], ["C", "2i", 0.1123, 0.3106, 0.099], ["C", "2i", 0.2795, 0.3616, 0.9478], ["C", "2i", 0.3596, 0.5474, 0.8618], ["C", "2i", 0.4147, 0.5406, 0.3322], ["C", "2i", 0.5055, 0.2753, 0.7576], ["C", "2i", 0.4887, 0.4047, 0.2776], ["O", "2i", -0.0023, 0.266, 0.7514], ["O", "2i", 0.0046, 0.8234, 0.8668], ["O", "2i", 0.101, 0.4135, 0.1811], ["O", "2i", 0.1525, 0.7685, 0.5054], ["O", "2i", 0.29, 0.0497, 0.9742], ["O", "2i", 0.2903, 0.1599, 0.5052], ["O", "2i", 0.4382, 0.1132, 0.2803], ["N", "2i", 0.3553, 0.2273, 0.8943], ["N", "2i", 0.4007, 0.2129, 0.3614], ["H", "2i", 0.0563, 0.7503, 0.3428], ["H", "2i", 0.0596, 0.6287, 0.2299], ["H", "2i", 0.0651, 0.7077, 0.6218], ["H", "2i", 0.186, 0.8951, 0.4919], ["H", "2i", 0.3, 0.6534, 0.9035], ["H", "2i", 0.2955, 0.5054, 0.4404], ["H", "2i", 0.4457, 0.8424, 0.2706]], "relaxed_in": "r²SCAN+U+rVV10 (U = 1.7 eV on Mn)", "starting_structure": "a measured one from the Crystallography Open Database"}, "ground_state": {"method": "r²SCAN+U+rVV10", "program": "our DFT code", "energy_above_hull_meV_per_atom": 381, "magnetic_order": "ferromagnetic", "kind_of_order_is_decided_in_this_method": false}, "notes_on_the_results": {"notes": ["What a shell has below the lowest energy that is counted, as in the 2s bands of N, O and F, is left out, so its count can be short. That limit may run through a band here, so the marks and centres of C 2p may depend on it.", "The remaining notes are on the crystal's structure and ground state.", "Its volume ends 7% smaller than in the measured structure from which it began. The calculation leaves out thermal and zero-point expansion.", "The magnetic order is undecided, since the lowest states are too close to rank with confidence. The spins lie 7.3 Å or more apart and hardly couple, so they would be paramagnetic at all but the lowest temperatures."]}, "run_times": {"this_property": ["Our DFT code, r²SCAN+U+rVV10 single point with density of states (45 atoms, 80 k-points, 8×8×8 k-mesh for the density of states, spin-polarised): 3.6 min on 16 vCPUs (AMD EPYC)."]}}